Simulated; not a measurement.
{"formula": "AuCrSnSe3", "space_group": "Cmcm", "property": "magnetocrystalline anisotropy and orbital moments", "method": {"name": "r²SCAN with spin–orbit coupling, in the projected form, by second variation, summed by tetrahedra, without the spins' canting", "program": "dft", "known_error": "On 20 ferromagnetic metals in our tests, given their measured structures and orders, it had the measured easy direction for 16 and the anisotropy constant within a factor of two for 10, but another order can reverse its sign. r²SCAN has no unique form for spins that can tilt. On 60 random magnets with small cells, in the DFT code but with smearing, older PAW data and coarser k-meshes, the spin–orbit part in its multicollinear form, which we trust less, differed from the projected form's by a median of 21%, and had the other sign for 6."}, "notes": ["The anisotropy field is 2K/M, the magnetic hardness is √(K/μ₀M²), and the bound on the energy product is for a coercivity as large as that field.", "With so heavy an element, second variation can be a third off a self-consistent result.", "The anisotropy is for 0 K, and includes the dipolar energy. We haven't tested the orbital moments against measurements.", "An element's sites are numbered as they come in the structure.", "The remaining notes are on the crystal's structure and ground state.", "Without a U, r²SCAN can turn an insulating sulfide or selenide with moments into a metal, as r²SCAN did GaV₄S₈ in our tests, though most such metals had no gap in HSE06 either.", "r²SCAN can give a metal moments that are too large, or that the real one lacks, and can choose the wrong order."], "structure": {"cell": {"a": 3.833, "b": 14.097, "c": 10.311}, "sites": [["Au", "4c", 0, 0.3368, 0.25], ["Cr", "4a", 0, 0, 0], ["Sn", "4c", 0, 0.6854, 0.25], ["Se", "4c", 0, 0.0432, 0.25], ["Se", "8f", 0, 0.3795, 0.0185]], "relaxed_in": "r²SCAN", "starting_structure": "a calculated one from the Open Quantum Materials Database"}, "values": {"anisotropy_constant_MJ_per_m3": 0.11, "anisotropy_energy_meV_per_magnetic_atom": 0.1, "easy_axis": "c", "hard_axis": "a", "direction_is_clear_of_the_k_point_error": true, "anisotropy_field_T": 1.1, "magnetic_hardness_parameter": 1.5, "bound_on_the_energy_product_kJ_per_m3": 13, "spin_magnetisation_T": 0.25, "orbital_moments_μB": {"spins along c": {"Cr": 0.004, "Se1": 0.006, "Se2": 0.008}, "spins along b": {"Cr": -0.01, "Se1": 0.006, "Se2": 0.002}}}, "ground_state": {"method": "r²SCAN", "program": "dft", "energy_above_hull_meV_per_atom": 43, "magnetic_order": "ferromagnetic"}, "notes_on_the_results": {"notes": ["Spin–orbit coupling is added to the collinear state by second variation. In r²SCAN the spin moments within atomic spheres are Cr 3.03, Se1 −0.10, Se2 −0.08 μB.", "The easiest direction is c. Spins along b cost 0.100 meV per magnetic atom more, and along a, the hardest, 0.154. The barrier between the first two is K = 0.115 MJ/m³, to within about 0.008 from the k-points and how they are summed.", "In meV per magnetic atom, the energy along b less that along c is made of +0.087 from spin–orbit coupling in second variation with smearing, +0.002 from removing the smearing and +0.011 from the dipolar fields between the atoms (without a sample's shape). Half the change in each element's spin–orbit energy is Au +0.045, Cr +0.015, Sn +0.034, Se −0.004. That splits what two elements cause together equally between them, and would add up to the first part if second order were exact.", "Orbital moments are means over a site's atoms, projected on orthogonalised (Löwdin) atomic orbitals, in second variation, and positive where parallel to the atom's spin.", "The dipolar part is summed over the spin density of the run without spin–orbit coupling. It leaves out each atom's field on itself, taking an atom to be all the points that lie nearest to it.", "In its projected form, r²SCAN sees the spin density only along the direction that is being tested, so a tilt of the spins away from that direction has no exchange field. Symmetry lets the spins cant when they lie along some of these directions. The projected form leaves out the energy of that canting, which can exceed the whole anisotropy, and reverse its sign.", "The finest k-mesh has 1,152 points. The directions' energies are summed on it by tetrahedra, which have no smearing but converge more slowly with the k-mesh. The density, the spin and orbital moments and the elements' shares have a Gaussian smearing of 0.1 eV. The PAW data and the cutoff, of 528 eV, are the defaults of the DFT code."]}, "run_times": {"this_property": ["r²SCAN single point (12 atoms, 144 k-points, spin-polarised): 23 s on 8 vCPUs (Intel Xeon).", "NumPy and SciPy, dipolar sum over the spin density: 7 s on 8 vCPUs (Intel Xeon).", "r²SCAN single point with force-theorem magnetic anisotropy, continued from the converged state (12 atoms, 144 k-points, 1,152-point k-mesh for the non-self-consistent bands, spin-polarised): 3.2 min on 8 vCPUs (Intel Xeon).", "Together these used 30 vCPU-minutes."]}}